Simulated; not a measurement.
{"subject": "A step of wet etching: the Si–Si bond of SiH₂(OH)–Si(SiH₃)₂GeH₃, attacked in water by peracetic acid, as an oxidant, with 3 further water molecules", "context": "The cluster is a free molecule that stands for one site of SiGe, with no lattice to hold it. The etchant is met in mixtures of HF, H₂O₂ and acetic acid. Clusters and etchants are crossed systematically, so this needn't be a workable etch, and one step's rate isn't a film's etch rate.", "cluster_smiles": "O[SiH2:1][Si:2]([SiH3])([SiH3])[GeH3]", "etchant_smiles": "[OH:3][O:4]C(C)=O", "numbered_atoms": "1 is the centre, 2 leaves it, and 3 or an atom like it attacks, and parts from 4. Protons on N, O, S and halogens are free to move, so the names are of the starting forms.", "total_charge": 0, "method": {"search": "A learned potential (OrbMol-v2), with a correction for the solvent that we fitted to DFT, searched at random for the complexes, intermediates and saddles, with protons passing directly or by way of the other molecules. It kept only paths on which the named etchant breaks the named bond, though a water may bind the centre too, and which leave the cluster's other bonds whole. So an attack by another of the molecules, on another bond or on a capping group may be faster. Most of that search ran on a quicker network that we taught to copy the potential, which then refined the lowest. All structures are closed shells, so no path by way of radicals, or of the solid's own electrons and holes, was searched.", "structures_and_vibrations": "B3LYP-D4 in PySCF, in a C-PCM continuum of water with SMD's radii (but at least 2 Å for metals), then converged the lowest candidates, followed each saddle downhill to both its ends by relaxations in short steps, and gave the vibrations, by differences of its forces. Its basis is def2-SVP on H to F, and def2-TZVP on heavier atoms without the main groups' f functions, with diffuse functions on N, chalcogens and halogens. Every structure, vibration and energy here is from DFT or beyond. ", "energies": "Final energies are single points by PySCF, in the def2-TZVPD basis with density fitting, in SMD's continuum of water at 25 °C, with SMD18's radii for Br and I and at least 2 Å for each metal. Elements past Kr have def2's scalar-relativistic core potentials, and there is no other relativity, no spin–orbit coupling and no counterpoise correction. The second continuum is C-PCM, with 1.2 times the van der Waals radii (1.32 Å for H, and at least 2.4 Å for metals) and no surface tensions. The values in a vacuum are on the same structures. There most ions with two or more negative charges don't bind their last electrons, which only the basis holds in. CCSD(T) is a composite estimate of its basis limit in a vacuum, with ωB97M-V's solvation energy added: Hartree–Fock in quadruple zeta, MP2's correlation extrapolated from triple and quadruple zeta (both by PySCF), and Psi4's DLPNO-CCSD(T) less its local MP2 in triple zeta, with its normal cut-offs, but for a tight one on pairs and looser ones on triples. The bases are jun-cc-pV(n+d)Z for H, B to F and Al to Cl, cc-pwCVnZ for the d block, and aug-cc-pwCVnZ less its highest diffuse shell for the heavier p block, with core potentials from Cu on. The d block's outer cores and the heavier p block's d shells are correlated, and other cores are frozen. On 14 small reactions of ours, the local approximation was 0.014 eV (0.6% of their mean size) from canonical CCSD(T) on average, and at most 0.04 eV (3%), and bound every complex a little too weakly.", "charges_and_bond_orders": "Charges, Wiberg's bond orders (both in intrinsic atomic orbitals) and frontier levels are ωB97M-V's in SMD. Atoms are numbered by their lines in that point's own structure, and angles are in degrees.", "free_energies": "A free energy adds to each method's energy the zero-point and thermal terms of a rigid rotor and harmonic oscillator, with Grimme's free-rotor entropy for soft modes, at 1 mol/L. Each state is the lowest arrangement that was found for it, with no symmetry number or entropy of conformers, so values are for one bond. Changes of conformer and of hydrogen bonds, the moves of protons away from an intermediate's centre or within the reactants' and products' complexes, and a metal's uptake of water are all taken to be fast.", "barriers_and_rates": "The barrier is the largest rise in free energy along the path, from the separate reactants, their complex, or any intermediate that is reached before that rise's top. B3LYP-D4, with estimated thermal terms, judges which minima off the path are so reached. But where such a minimum seemed deep enough to raise the barrier, and its way in lay within about 30 kJ/mol of that top, ωB97M-V at 25 °C settles it for all methods. Every method's barrier is along the path that is lowest by ωB97M-V, which needn't be its own lowest. Rates are Eyring's, with no tunnelling or recrossing. The continuum is that of pure water at 25 °C at every temperature, which is a rough stand-in for a hot or concentrated bath, and its own entropy is counted in the energy. Bringing molecules together costs a gas's entropy here, so a barrier from the separate reactants probably grows too fast with temperature, by roughly 15 kJ/mol in 100 K, and these rates give no reliable activation energy."}, "known_errors": "These calculations missed their check against measurements, in every method. On 31 measured rates of molecules in water, ωB97M-V's barriers are 13 kJ/mol (17%) off on average, which is over a hundredfold in rate. It orders 49 of 53 clearly different pairs of molecules' rates rightly, but its differences are about as far off as the measured ones are large. Against 19 etch rates of Si, Ge and their compounds, each taken as one site's barrier, it's 27 kJ/mol (30%) off, and orders only 16 of 21 clear pairs rightly, so it doesn't predict selectivities. Its 22 activation energies are 30 kJ/mol (51%) too low on average. No molecule tested an oxidation, fluoride's attack on Si, or any bond of Si or Ge but Si–O, and nothing tested HfO₂, ZrO₂, a low-k film or any III–V compound but AlN. For Si–Si and Si–H bonds, ωB97M-V's barriers are 4 kJ/mol (5%) off on average against five etch rates of silicon, in baths with no oxidant. In our oxidations by peroxides, ωB97M-V is on average 14 kJ/mol (about 12% of the barrier) above CCSD(T) at 100 highest saddles whose O–O is over 1.7 Å, by up to 49, but on average level with it at 292 shorter ones. So a barrier with a long O–O is probably too high, and its choice between two mechanisms with unlike O–O lengths is unreliable. The products' complex is the lowest oxidised form that was found, which may lie further steps beyond the last saddle. In our own tests, three new searches in place of the one, with an earlier and less thorough way of following them up, moved 102 barriers by 4 kJ/mol (6%) on average, 13 of them by over 10, and by at most 26. Converging and vibrating the structures again in a triple-zeta basis on every atom moved 21 smaller cases' barriers by 1.2 kJ/mol (1.4%) on average, and by at most 4. The forces leave out the grid's response. Adding it, on a finer grid, moved 34 structures' free energies by 0.3 kJ/mol on average (0.4% of a typical barrier), and by at most 3.", "separate_reactants": {"about": "The zero of every level is the cluster alone at 1 mol/L, and the etchant together with its waters at 1 mol/L, each in the continuum.", "cluster": {"centre": "Si2", "centre's_charge": 0.91, "centre's_neighbours": [{"atoms": "Si2–Si3", "group": "Si(Ge)(Si)(Si), which leaves", "length_ang": 2.344, "bond_order": 0.94, "charge": -0.2}, {"atoms": "Si2–O1", "group": "OH", "length_ang": 1.67, "bond_order": 0.75, "charge": -0.91, "hydrogen_bonds_accepted": 0, "angle_from_the_leaving_atom": 111}, {"atoms": "Si2–H8", "group": "H", "length_ang": 1.489, "bond_order": 0.9, "charge": -0.17, "angle_from_the_leaving_atom": 110}, {"atoms": "Si2–H9", "group": "H", "length_ang": 1.483, "bond_order": 0.93, "charge": -0.15, "angle_from_the_leaving_atom": 112}], "highest_filled_eV": -9.408, "lowest_empty_eV": 0.672}, "etchant_with_its_waters": {"molecules": "C₂H₄O₃ + 3 H₂O", "highest_filled_eV": -11.032}}, "mechanism": "oxidation in several steps", "lowest_path_found": [{"point": "the reactants' complex", "molecules": "GeSi₄H₁₂O + C₂H₄O₃ + 3 H₂O", "free_energy_at_25_C_kJ_per_mol": {"ωB97M-V": 18.9, "PBE0-D3(BJ)": 17.4, "r²SCAN-D4": 17.7, "LC-ωPBE-D3(BJ)": 20.3, "ωB97M-V in C-PCM": 26.7}, "energy_without_thermal_terms_by_ωB97M-V_kJ_per_mol": -42.3, "centre": "Si2", "centre's_charge": 0.89, "centre's_neighbours": [{"atoms": "Si2–Si3", "group": "Si(Ge)(Si)(Si), which leaves", "length_ang": 2.339, "bond_order": 0.97, "charge": -0.18}, {"atoms": "Si2–O1", "group": "OH", "length_ang": 1.657, "bond_order": 0.76, "charge": -0.89, "hydrogen_bonds_accepted": 1, "angle_from_the_leaving_atom": 108}, {"atoms": "Si2–H16", "group": "H", "length_ang": 1.49, "bond_order": 0.91, "charge": -0.17, "angle_from_the_leaving_atom": 110}, {"atoms": "Si2–H17", "group": "H", "length_ang": 1.488, "bond_order": 0.9, "charge": -0.17, "angle_from_the_leaving_atom": 111}], "imaginary_modes_counted_as_real_per_cm": ["12i"]}, {"point": "saddle 1", "what": "Between the two ends of its descents, Si2–O7 forms and H27 moves from O7 to O12.", "unstable_mode_per_cm": "103i", "that_mode_mostly_changes": ["O7–H27"], "free_energy_at_25_C_kJ_per_mol": {"ωB97M-V": 78.2, "PBE0-D3(BJ)": 81.4, "r²SCAN-D4": 73.5, "LC-ωPBE-D3(BJ)": 83.4, "ωB97M-V in C-PCM": 100.5}, "energy_without_thermal_terms_by_ωB97M-V_kJ_per_mol": 17.8, "centre": "Si2", "centre's_charge": 0.95, "centre's_neighbours": [{"atoms": "Si2–Si3", "group": "Si(Ge)(Si)(Si), which leaves", "length_ang": 2.374, "bond_order": 0.88, "charge": -0.2}, {"atoms": "Si2–O1", "group": "OH", "length_ang": 1.768, "bond_order": 0.56, "charge": -0.97, "hydrogen_bonds_accepted": 0, "angle_from_the_leaving_atom": 97}, {"atoms": "Si2–O7", "group": "O(O)", "length_ang": 1.922, "bond_order": 0.41, "charge": -0.55, "hydrogen_bonds_accepted": 0, "angle_from_the_leaving_atom": 91}, {"atoms": "Si2–H16", "group": "H", "length_ang": 1.495, "bond_order": 0.87, "charge": -0.2, "angle_from_the_leaving_atom": 119}, {"atoms": "Si2–H17", "group": "H", "length_ang": 1.497, "bond_order": 0.87, "charge": -0.22, "angle_from_the_leaving_atom": 114}], "other_changing_bonds": [{"atoms": "O7–H27", "length_ang": 2.633, "bond_order": 0}], "other_imaginary_modes_counted_as_real_per_cm": ["14i"]}, {"point": "intermediate 1", "what": "an adduct", "molecules": "GeSi₄C₂H₁₅O₄⁻ + H₃O⁺ + 2 H₂O", "free_energy_at_25_C_kJ_per_mol": {"ωB97M-V": 67.3, "PBE0-D3(BJ)": 65.0, "r²SCAN-D4": 50.0, "LC-ωPBE-D3(BJ)": 75.8, "ωB97M-V in C-PCM": 76.6}, "energy_without_thermal_terms_by_ωB97M-V_kJ_per_mol": -4.2, "centre": "Si2", "centre's_charge": 0.97, "centre's_neighbours": [{"atoms": "Si2–Si3", "group": "Si(Ge)(Si)(Si), which leaves", "length_ang": 2.384, "bond_order": 0.84, "charge": -0.19}, {"atoms": "Si2–O1", "group": "OH", "length_ang": 1.728, "bond_order": 0.63, "charge": -0.84, "hydrogen_bonds_accepted": 1, "angle_from_the_leaving_atom": 125}, {"atoms": "Si2–O7", "group": "O(O)", "length_ang": 1.866, "bond_order": 0.41, "charge": -0.52, "hydrogen_bonds_accepted": 1, "angle_from_the_leaving_atom": 82}, {"atoms": "Si2–H16", "group": "H", "length_ang": 1.541, "bond_order": 0.78, "charge": -0.27, "angle_from_the_leaving_atom": 91}, {"atoms": "Si2–H17", "group": "H", "length_ang": 1.493, "bond_order": 0.87, "charge": -0.2, "angle_from_the_leaving_atom": 119}]}, {"point": "saddle 2", "what": "Between the two ends of its descents, Si3–O7 forms, Si2–Si3 breaks and O7–O8 breaks.", "unstable_mode_per_cm": "360i", "that_mode_mostly_changes": ["O7–O8", "Si3–O7"], "free_energy_at_25_C_kJ_per_mol": {"ωB97M-V": 79.4, "PBE0-D3(BJ)": 70.5, "r²SCAN-D4": 42.5, "LC-ωPBE-D3(BJ)": 96.6, "ωB97M-V in C-PCM": 89.8}, "energy_without_thermal_terms_by_ωB97M-V_kJ_per_mol": 8.3, "centre": "Si2", "centre's_charge": 1.02, "centre's_neighbours": [{"atoms": "Si2–Si3", "group": "Si(Ge)(Si)(Si), which leaves", "length_ang": 2.429, "bond_order": 0.74, "charge": -0.18}, {"atoms": "Si2–O1", "group": "OH", "length_ang": 1.725, "bond_order": 0.63, "charge": -0.85, "hydrogen_bonds_accepted": 1, "angle_from_the_leaving_atom": 129}, {"atoms": "Si2–O7", "group": "O(O)", "length_ang": 1.793, "bond_order": 0.48, "charge": -0.53, "hydrogen_bonds_accepted": 1, "angle_from_the_leaving_atom": 76}, {"atoms": "Si2–H16", "group": "H", "length_ang": 1.532, "bond_order": 0.78, "charge": -0.26, "angle_from_the_leaving_atom": 87}, {"atoms": "Si2–H17", "group": "H", "length_ang": 1.491, "bond_order": 0.87, "charge": -0.21, "angle_from_the_leaving_atom": 117}], "other_changing_bonds": [{"atoms": "Si3–O7", "length_ang": 2.658, "bond_order": 0.12}, {"atoms": "O7–O8", "length_ang": 1.579, "bond_order": 0.81}]}, {"point": "the products' complex", "molecules": "GeSi₄H₁₂O₂ + C₂H₄O₂ + 3 H₂O", "free_energy_at_25_C_kJ_per_mol": {"ωB97M-V": -487.7, "PBE0-D3(BJ)": -465.1, "r²SCAN-D4": -472.4, "LC-ωPBE-D3(BJ)": -478.7, "ωB97M-V in C-PCM": -481.8}, "energy_without_thermal_terms_by_ωB97M-V_kJ_per_mol": -555.9, "centre": "Si2", "centre's_charge": 1.36, "centre's_neighbours": [{"atoms": "Si2–Si3", "group": "Si(Ge)(O)(Si)(Si), which leaves", "length_ang": 3.094, "bond_order": 0, "charge": 0.51}, {"atoms": "Si2–O1", "group": "OH", "length_ang": 1.634, "bond_order": 0.8, "charge": -0.94, "hydrogen_bonds_accepted": 0}, {"atoms": "Si2–O7", "group": "O(Si)", "length_ang": 1.656, "bond_order": 0.7, "charge": -0.99, "hydrogen_bonds_accepted": 1}, {"atoms": "Si2–H16", "group": "H", "length_ang": 1.478, "bond_order": 0.88, "charge": -0.19}, {"atoms": "Si2–H17", "group": "H", "length_ang": 1.478, "bond_order": 0.88, "charge": -0.19}]}], "barrier": {"at_25_C_kJ_per_mol": {"ωB97M-V": 79.4, "PBE0-D3(BJ)": 81.4, "r²SCAN-D4": 73.5, "LC-ωPBE-D3(BJ)": 96.6, "ωB97M-V in C-PCM": 100.5}, "range_over_the_methods_kJ_per_mol": 27.0, "that_range_as_percent_of_ωB97M-V's_barrier": 34, "by_ωB97M-V_it_runs": "from the separate reactants to saddle 2", "its_parts_by_ωB97M-V_kJ_per_mol": {"energy_in_a_vacuum": 2.5, "the_continuum": 5.8, "zero_point_energy": 8.5, "thermal_enthalpy": -4.7, "minus_T_times_entropy": 67.3}, "the_same_rise_by_the_structures'_B3LYP-D4_kJ_per_mol": 73.5}, "rates": [{"celsius": 25, "barrier_by_ωB97M-V_kJ_per_mol": 79.4, "log10_of_the_rate_per_second_with_1_mol_per_L_of_etchant": {"ωB97M-V": -1.1, "PBE0-D3(BJ)": -1.5, "r²SCAN-D4": -0.1, "LC-ωPBE-D3(BJ)": -4.1, "ωB97M-V in C-PCM": -4.8}, "log10_of_the_dilute_rate_constant_from_the_separate_reactants_by_ωB97M-V_L_per_mol_s": -1.1}, {"celsius": 80, "barrier_by_ωB97M-V_kJ_per_mol": 91.3, "log10_of_the_rate_per_second_with_1_mol_per_L_of_etchant": {"ωB97M-V": -0.6, "PBE0-D3(BJ)": -0.8, "r²SCAN-D4": 0.4, "LC-ωPBE-D3(BJ)": -3.2, "ωB97M-V in C-PCM": -3.6}}], "another_path": {"mechanism": "oxidation in one step", "points": ["the reactants' complex", {"point": "saddle 3", "what": "Between the two ends of its descents, Si2–O7 forms, Si3–O7 forms, Si2–Si3 breaks, O7–O8 breaks and H27 moves from O7 to O8.", "unstable_mode_per_cm": "431i", "that_mode_mostly_changes": ["O7–O8", "Si3–O7", "Si2–O7"], "free_energy_at_25_C_kJ_per_mol": {"ωB97M-V": 91.0, "PBE0-D3(BJ)": 81.8, "r²SCAN-D4": 54.7, "LC-ωPBE-D3(BJ)": 108.0, "ωB97M-V in C-PCM": 106.4}, "energy_without_thermal_terms_by_ωB97M-V_kJ_per_mol": 24.5, "centre": "Si2", "centre's_charge": 0.99, "centre's_neighbours": [{"atoms": "Si2–Si3", "group": "Si(Ge)(Si)(Si), which leaves", "length_ang": 2.423, "bond_order": 0.75, "charge": -0.17}, {"atoms": "Si2–O1", "group": "OH", "length_ang": 1.689, "bond_order": 0.71, "charge": -0.9, "hydrogen_bonds_accepted": 1, "angle_from_the_leaving_atom": 126}, {"atoms": "Si2–O7", "group": "O(O)", "length_ang": 1.917, "bond_order": 0.4, "charge": -0.52, "hydrogen_bonds_accepted": 1, "angle_from_the_leaving_atom": 74}, {"atoms": "Si2–H16", "group": "H", "length_ang": 1.49, "bond_order": 0.88, "charge": -0.2, "angle_from_the_leaving_atom": 117}, {"atoms": "Si2–H17", "group": "H", "length_ang": 1.526, "bond_order": 0.79, "charge": -0.26, "angle_from_the_leaving_atom": 89}], "other_changing_bonds": [{"atoms": "Si3–O7", "length_ang": 2.642, "bond_order": 0.11}, {"atoms": "O7–O8", "length_ang": 1.591, "bond_order": 0.8}]}, "the products' complex"], "barrier_at_25_C_kJ_per_mol": {"ωB97M-V": 91.0, "PBE0-D3(BJ)": 81.8, "r²SCAN-D4": 54.7, "LC-ωPBE-D3(BJ)": 108.0, "ωB97M-V in C-PCM": 106.4}}, "net_reaction": {"about": "That bond's reaction with the neutral reagent, between separate molecules in the continuum with no explicit water, each at 1 mol/L but for water, which is pure. The path's own products may differ from these, as by taking up water. Against eight measured equilibria, ωB97M-V's net reactions are 28 kJ/mol (109%) too favourable for the four in which HF replaces a borate's OH, and 6 (47%) off on average for the rest.", "smiles": "CC(=O)OO + O[SiH2][Si]([SiH3])([SiH3])[GeH3] >> CC(=O)O + O[SiH2]O[Si]([SiH3])([SiH3])[GeH3]", "free_energy_at_25_C_kJ_per_mol": {"ωB97M-V": -502.3, "PBE0-D3(BJ)": -472.5, "r²SCAN-D4": -480.0, "LC-ωPBE-D3(BJ)": -491.4, "CCSD(T)": -507.3, "ωB97M-V in C-PCM": -502.8}, "energy_without_thermal_terms_by_ωB97M-V_kJ_per_mol": -509.8}, "starts_in_the_search": 7216, "series": ["SiH₂(OH) bound to a larger piece of Si or SiGe, in which what changes is the group that leaves", "SiH₂(OH)–Si(SiH₃)₂GeH₃ with each etchant"], "structures_ang": {"the separate cluster": ["O -2.854 1.189 0.483", "Si -1.349 1.243 1.203", "Si 0.197 -0.092 0.053", "Si 2.284 0.007 1.115", "Si -0.576 -2.304 0.003", "Ge 0.383 0.737 -2.188", "H -2.910 1.343 -0.472", "H -0.854 2.646 1.270", "H -1.579 0.760 2.586", "H 2.190 -0.510 2.506", "H 3.279 -0.813 0.375", "H 2.776 1.410 1.167", "H -0.735 -2.834 1.384", "H -1.895 -2.376 -0.681", "H 0.379 -3.178 -0.728", "H 0.955 2.170 -2.187", "H 1.315 -0.161 -3.027", "H -1.004 0.766 -2.863"], "the reactants' complex": ["O 0.650 0.345 1.211", "Si -0.693 1.316 1.181", "Si -1.003 2.036 -1.023", "Si -2.745 3.607 -1.032", "Si -1.571 0.285 -2.475", "Ge 0.999 3.099 -1.799", "O 0.925 -2.812 -1.279", "O -0.288 -2.479 -0.598", "C -0.364 -2.995 0.650", "C -1.676 -2.643 1.281", "O 0.522 -3.646 1.166", "O 3.105 -2.456 1.427", "O 2.283 -0.665 -0.644", "O 1.700 -0.954 3.258", "H 0.985 -0.081 2.053", "H -0.496 2.496 2.070", "H -1.888 0.583 1.679", "H -2.956 4.130 -2.408", "H -4.017 2.991 -0.567", "H -2.428 4.752 -0.138", "H -2.121 0.856 -3.735", "H -0.382 -0.533 -2.821", "H -2.609 -0.593 -1.874", "H 2.121 2.064 -2.019", "H 0.745 3.822 -3.139", "H 1.493 4.140 -0.772", "H 1.477 -1.979 -1.119", "H -2.308 -2.046 0.613", "H -1.470 -2.081 2.204", "H -2.190 -3.577 1.555", "H 2.305 -1.503 2.697", "H 2.332 -3.026 1.246", "H 1.670 -0.193 -0.021", "H 2.521 -0.022 -1.329", "H 2.282 -0.418 3.817", "H 3.091 -1.821 0.683"], "saddle 1": ["O -2.305 0.571 -3.122", "Si -0.982 0.537 -1.949", "Si -2.160 -0.575 -0.213", "Si -4.468 -0.216 -0.379", "Si -1.862 -2.892 -0.378", "Ge -1.484 0.043 2.000", "O 0.522 0.851 -0.794", "O 1.081 -0.398 -0.345", "C 2.364 -0.563 -0.654", "C 2.877 -1.890 -0.182", "O 3.040 0.273 -1.241", "O 1.572 2.772 1.396", "O 2.453 0.624 2.440", "O 2.740 2.939 -0.795", "H -2.582 -0.302 -3.438", "H -0.923 2.030 -1.948", "H -0.095 -0.357 -2.758", "H -5.205 -0.819 0.768", "H -4.796 1.237 -0.397", "H -5.026 -0.814 -1.624", "H -0.446 -3.274 -0.121", "H -2.709 -3.647 0.588", "H -2.215 -3.373 -1.743", "H -1.157 1.551 2.100", "H -2.585 -0.249 3.047", "H -0.224 -0.731 2.455", "H 0.637 2.587 1.182", "H 3.308 -2.424 -1.043", "H 2.086 -2.495 0.278", "H 3.683 -1.712 0.546", "H 2.083 2.879 0.465", "H 1.932 1.914 1.850", "H 2.647 0.707 3.388", "H 1.738 -0.033 2.384", "H 2.813 1.986 -1.060", "H 3.651 3.262 -0.705"], "intermediate 1": ["O -0.766 1.961 1.136", "Si -1.359 0.338 1.174", "Si -0.027 -1.581 1.645", "Si 0.595 -3.041 -0.076", "Si -1.157 -2.822 3.281", "Ge 1.979 -0.792 2.692", "O -0.640 0.093 -0.530", "O -1.094 1.124 -1.484", "C -1.112 0.727 -2.759", "C -0.857 -0.706 -3.085", "O -1.335 1.611 -3.581", "O -0.273 3.978 -2.449", "O 1.975 0.771 -1.007", "O 0.958 3.044 -0.377", "H -0.895 2.430 1.973", "H -1.724 0.469 2.666", "H -2.747 0.154 0.657", "H 1.534 -2.393 -1.030", "H -0.595 -3.498 -0.845", "H 1.270 -4.257 0.459", "H -2.505 -3.245 2.809", "H -1.346 -2.029 4.526", "H -0.402 -4.054 3.641", "H 3.027 -0.346 1.645", "H 2.648 -1.874 3.571", "H 1.685 0.426 3.598", "H 0.491 3.419 -1.207", "H -1.022 -0.866 -4.157", "H -1.508 -1.357 -2.486", "H 0.182 -0.957 -2.824", "H -0.697 3.226 -2.922", "H 0.317 4.395 -3.096", "H 1.109 0.340 -0.806", "H 2.584 0.442 -0.326", "H 0.226 2.652 0.243", "H 1.484 2.216 -0.668"], "saddle 2": ["O -0.548 2.304 0.718", "Si -1.349 0.798 0.976", "Si -0.420 -1.311 1.743", "Si 0.146 -3.106 0.352", "Si -1.974 -2.121 3.302", "Ge 1.540 -0.721 2.991", "O -0.600 0.107 -0.498", "O -0.741 1.047 -1.759", "C -0.629 0.420 -2.919", "C -0.586 -1.073 -2.959", "O -0.557 1.142 -3.916", "O 0.809 3.459 -3.119", "O 2.159 0.320 -0.792", "O 1.494 2.801 -0.720", "H -0.623 2.912 1.469", "H -1.630 1.129 2.445", "H -2.749 0.784 0.463", "H -1.008 -3.512 -0.495", "H 0.553 -4.297 1.150", "H 1.278 -2.764 -0.549", "H -3.249 -2.514 2.641", "H -2.295 -1.097 4.333", "H -1.446 -3.323 4.005", "H 1.362 0.648 3.685", "H 2.778 -0.616 2.069", "H 1.876 -1.760 4.085", "H 0.642 2.656 -0.155", "H -0.628 -1.409 -4.001", "H -1.414 -1.498 -2.375", "H 0.350 -1.417 -2.495", "H 0.246 4.249 -3.135", "H 0.246 2.729 -3.468", "H 1.224 0.055 -0.625", "H 2.644 0.041 0.002", "H 1.891 1.859 -0.784", "H 1.206 3.078 -1.665"], "the products' complex": ["O -2.773 0.847 1.520", "Si -1.498 0.970 2.534", "Si 0.117 -1.482 1.560", "Si -0.375 -1.822 -0.716", "Si -1.213 -2.929 2.858", "Ge 2.430 -1.918 1.997", "O -0.192 0.116 1.980", "O -0.025 1.711 -1.713", "C 0.308 1.356 -2.849", "C -0.668 1.256 -3.982", "O 1.534 1.001 -3.151", "O 1.507 1.939 0.570", "O -2.628 1.945 -0.901", "O 3.239 0.860 -1.192", "H -2.722 1.272 0.615", "H -1.028 2.364 2.675", "H -1.936 0.388 3.819", "H -0.480 -3.287 -0.956", "H 0.692 -1.285 -1.596", "H -1.667 -1.186 -1.079", "H -2.662 -2.658 2.654", "H -0.908 -2.788 4.306", "H -0.926 -4.327 2.442", "H 3.346 -1.088 1.075", "H 2.726 -3.413 1.755", "H 2.775 -1.581 3.462", "H 3.436 -0.069 -0.994", "H -0.176 1.440 -4.946", "H -1.505 1.947 -3.828", "H -1.063 0.226 -3.989", "H 1.064 1.317 1.179", "H 0.927 1.934 -0.225", "H -2.844 2.889 -0.887", "H -1.702 1.897 -1.242", "H 2.166 0.972 -2.347", "H 2.727 1.188 -0.408"], "saddle 3": ["O -0.520 1.943 1.289", "Si -1.514 0.590 1.110", "Si -0.815 -1.727 1.240", "Si -0.474 -3.039 -0.665", "Si -2.652 -2.660 2.367", "Ge 1.047 -1.946 2.730", "O -0.796 0.156 -0.613", "O -1.083 0.971 -1.949", "C -0.533 2.164 -2.072", "C -0.764 2.747 -3.441", "O 0.110 2.736 -1.197", "O 2.164 1.403 1.552", "O 2.669 1.387 -2.650", "O 1.818 0.072 -0.607", "H -0.220 2.297 0.417", "H -2.858 0.857 0.523", "H -1.881 0.536 2.591", "H 0.735 -2.623 -1.423", "H -1.647 -2.933 -1.575", "H -0.310 -4.480 -0.319", "H -2.514 -4.139 2.469", "H -3.927 -2.375 1.652", "H -2.776 -2.119 3.748", "H 1.017 -3.300 3.475", "H 1.030 -0.826 3.795", "H 2.391 -1.858 1.975", "H 0.798 0.071 -0.653", "H -1.032 3.808 -3.334", "H -1.539 2.207 -3.998", "H 0.188 2.684 -3.992", "H 1.210 1.619 1.691", "H 2.425 0.861 2.313", "H 2.397 2.317 -2.578", "H 3.637 1.411 -2.721", "H 2.170 0.603 -1.406", "H 2.051 0.587 0.256"]}, "run_times": ["search by a learned potential (OrbMol-v2) plus a model of solvation (36 atoms): 937 s on 32 vCPUs (AMD EPYC).", "convergence of saddles, with the descents to their ends, by B3LYP-D4 in C-PCM water, in PySCF, 3 runs (36 atoms): 1,548 to 3,824 s each on 16 vCPUs (AMD EPYC, Intel Xeon).", "relaxation of the lowest candidates by B3LYP-D4 in C-PCM water, in PySCF, 3 runs (36 atoms): 764 to 857 s each on 16 vCPUs (AMD EPYC).", "vibrations by B3LYP-D4 in C-PCM water, in PySCF, 6 runs (36 atoms): 1,458 to 5,748 s each on 32 vCPUs (AMD EPYC, Intel Xeon).", "def2-TZVPD single points in PySCF, in four functionals in SMD water, and in ωB97M-V also in C-PCM and a vacuum, 6 runs (36 atoms): 1,056 to 1,878 s each on 8 vCPUs (AMD EPYC, Intel Xeon).", "search by a learned potential (OrbMol-v2) plus a model of solvation, 3 runs (18 to 19 atoms): 30 to 634 s each on 16 vCPUs (AMD EPYC, Intel Xeon).", "relaxation of the lowest candidates by B3LYP-D4 in C-PCM water, in PySCF, 2 runs (18 to 19 atoms): 177 to 290 s each on 8 vCPUs (AMD EPYC).", "vibrations by B3LYP-D4 in C-PCM water, in PySCF, 3 runs (18 to 19 atoms): 214 to 288 s each on 16 vCPUs (AMD EPYC).", "relaxation of the lowest candidates by B3LYP-D4 in C-PCM water, in PySCF, 3 runs (8 to 18 atoms): 30 to 246 s each on 4 vCPUs (AMD EPYC).", "search by a learned potential (OrbMol-v2) plus a model of solvation, 2 runs (8 to 9 atoms): 22 to 279 s each on 4 vCPUs (AMD EPYC).", "vibrations by B3LYP-D4 in C-PCM water, in PySCF, 2 runs (8 to 9 atoms): 50 to 58 s each on 4 vCPUs (AMD EPYC).", "def2-TZVPD single points in PySCF, in four functionals in SMD water, and in ωB97M-V also in C-PCM and a vacuum, 5 runs (8 to 19 atoms): 44 to 390 s each on 4 vCPUs (AMD EPYC, Intel Xeon)."]}